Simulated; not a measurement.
{"material": "amorphous SiO₂/largely crystalline HfO₂ with an oxide layer of 50% Ba and 50% Li", "family": "dipole layers between amorphous silica and largely crystalline hafnia", "design": {"dopant": "Li", "codopant": "Ba", "share": 50}, "added_cations_1e14_per_cm2": {"Ba": 3.63, "Li": 3.63}, "method": "Learned potentials made this structure. NEP89 quenched the two films, and PET-MAD relaxed them, and then, with every mass set to 25 u, melted the middle of the stack at 5000 K, held it at 3200 K for 4.5 ps, cooled it to 1400 K in 9 ps and then to 100 K, and relaxed it. r²SCAN at 500 eV (PAW, Γ point, dipole correction) then relaxed it for up to 12 steps, towards 0.12 eV/Å. Atoms tagged 0 stayed where the potentials put them, and those tagged 2 moved as one body. The undoped stacks' and crystalline oxides' values were calculated beforehand in the DFT code, with the same PAW files. A threshold shift is the vacuum step of a blank, which is the same stack with a layer of HfO₂, less this stack's.", "check_against_measurements": "This method missed its check: for six elements, differences between mean shifts were 0.32 V off, where 0.25 was allowed and predicting no change gives 0.44. That supports a large change's direction, and not its size. The other quantities are unchecked. No measured shift was compared for Ba. No measured shift was compared for Li.", "limits": "There is no silicon channel, gate metal or fixed charge, and the layer was put at the interface by hand. The potentials have no explicit long-range electrostatics. PET-MAD's energies favour large dipoles more than r²SCAN's do, so it probably exaggerates differences between layers. The slab's free faces can set its gap. The melt's height is fixed by an assumed volume for each oxide, which the added thickness mostly repeats.", "note": "This is one small glass. Its step scatters from glass to glass by 0.6 to 1.2 V, depending on the layer, so only the mean of many is a prediction. A state's shares are as the DFT code divides it among the atoms, and another division would give other shares.", "zero_of_the_shifts": "The blank only adds HfO₂ to HfO₂, which should shift nothing, yet its vacuum step lies 0.26 ± 0.05 V from that of the stack with no layer, for an unknown cause. So the zero of these shifts is unsure by about that much, and those from the blank were mostly more negative than the measured ones.", "threshold_shift_of_all_cells_V": {"mean": -1.158, "standard_error": 0.077, "cells": 126, "mean_from_the_stack_with_no_layer": -0.893}, "r2SCAN": {"vacuum_step_hafnia_less_silica_eV": -0.654, "slab_gap_eV": 4.278, "highest_filled_state_shares": {"Si": 0.0, "O": 0.92, "Hf": 0.04, "Li": 0.03, "Ba": 0.01}, "lowest_empty_state_shares": {"Si": 0.2, "O": 0.66, "Hf": 0.02, "Li": 0.05, "Ba": 0.07}, "threshold_shift_V": -0.738, "largest_force_left_eV_per_angstrom": 0.134, "dopants": {"Ba": {"effective_coordination_number": 5.42, "oxygen_bond_angstrom": 2.724, "share_of_its_oxygens_on_Si": 0.5, "share_of_its_oxygens_on_Hf": 0.5}, "Li": {"effective_coordination_number": 2.81, "oxygen_bond_angstrom": 1.93, "share_of_its_oxygens_on_Si": 0.44, "share_of_its_oxygens_on_Hf": 0.56}}, "Si_O_Si_bridges": 48, "oxygens_on_one_Si": 2, "O_O_bonds": 0}, "structure_from_the_learned_potentials": {"cell_angstrom": [10.5, 10.5, 29.0], "elements": "Si O O O O O O O O O Si Si O Si O O O O O Si O O Si Si Si O O Si O O O O O Si Si Si Si O O O Si O Si O O Si O Si O O O O O O O Si Si O O Si O Si Si O O Si O O O O O Si Hf Hf O Hf Hf O O O Hf O Hf O O O O O O O O O O O Hf Hf O O O O O O O O O O O Hf O O O Hf O Hf Hf O Hf O O Hf O Hf Hf O O Hf O O Hf O O Hf Hf O Hf O O O Hf O Hf O O Hf Li Ba Li O Ba Li O O O Ba O Li O Ba", "tags": "01001000000011111010000110011010001111010101011010101011001001100001111011121212221222222221112211222112122112121211121212221112211121211112122111111111111111", "positions_angstrom": [[1.001, 0.464, 6.484], [0.78, 9.107, 10.159], [0.733, 9.462, 5.857], [10.414, 1.648, 6.143], [2.569, 9.179, 12.129], [9.079, 9.995, 8.821], [3.467, 5.588, 7.696], [7.79, 6.24, 5.496], [2.524, 7.428, 5.871], [0.857, 7.606, 7.809], [3.625, 1.691, 6.948], [9.263, 5.832, 6.079], [8.628, 1.162, 12.577], [4.116, 9.413, 11.768], [6.149, 2.109, 12.621], [0.616, 1.803, 13.11], [6.83, 6.113, 11.997], [1.061, 4.887, 8.046], [10.475, 9.716, 12.556], [0.24, 6.236, 8.439], [2.949, 3.075, 7.434], [9.174, 3.035, 8.176], [0.988, 7.881, 6.206], [8.301, 5.117, 11.57], [3.159, 4.462, 11.436], [4.939, 6.402, 5.548], [7.831, 2.153, 6.118], [10.238, 0.839, 12.226], [0.325, 6.384, 10.019], [4.55, 7.909, 7.628], [4.835, 1.74, 10.361], [6.599, 3.22, 8.176], [0.977, 0.293, 8.09], [2.572, 4.368, 8.309], [7.642, 2.341, 12.0], [0.063, 10.358, 9.372], [0.28, 5.857, 11.57], [7.503, 9.156, 10.697], [10.41, 6.859, 5.486], [5.024, 8.109, 12.229], [3.802, 6.824, 6.663], [7.783, 2.307, 10.397], [9.294, 2.764, 6.552], [7.853, 4.792, 9.993], [5.089, 1.95, 6.28], [5.44, 6.68, 11.425], [2.964, 4.124, 9.866], [7.906, 3.385, 9.153], [4.258, 5.605, 11.745], [3.947, 0.714, 8.181], [4.424, 0.322, 12.575], [9.305, 6.053, 7.703], [10.483, 0.988, 10.591], [6.349, 5.993, 7.658], [9.934, 4.398, 11.387], [4.704, 1.825, 11.949], [7.565, 9.588, 9.152], [6.233, 4.165, 5.721], [0.966, 7.266, 12.278], [6.339, 5.727, 6.051], [6.504, 0.295, 8.926], [4.967, 0.459, 9.367], [1.058, 8.767, 11.713], [2.498, 0.951, 6.036], [7.126, 8.416, 8.133], [6.422, 2.822, 6.589], [9.533, 4.225, 5.826], [9.219, 6.387, 12.175], [5.496, 7.022, 9.877], [7.897, 3.84, 12.611], [4.4, 9.681, 10.207], [5.906, 7.376, 8.363], [1.772, 2.728, 19.374], [8.844, 2.698, 19.351], [7.099, 4.252, 19.803], [8.799, 7.053, 23.085], [5.283, 8.504, 19.384], [1.795, 8.307, 21.501], [3.544, 9.585, 19.905], [1.799, 0.332, 21.695], [3.548, 9.719, 21.984], [5.298, 8.307, 21.503], [7.246, 5.393, 18.022], [0.051, 5.903, 23.509], [3.548, 3.096, 23.456], [8.798, 5.58, 21.699], [0.048, 8.343, 23.458], [5.296, 3.056, 21.499], [7.044, 3.095, 23.455], [7.048, 8.345, 23.46], [3.549, 0.656, 23.509], [3.482, 0.643, 15.667], [3.518, 4.228, 19.883], [5.322, 1.837, 17.47], [3.548, 4.468, 21.984], [0.048, 9.718, 21.987], [5.256, 9.713, 17.784], [3.782, 7.134, 19.244], [0.049, 3.094, 23.454], [7.047, 0.656, 23.514], [1.799, 3.058, 21.5], [7.026, 9.519, 19.906], [0.057, 4.159, 19.837], [3.549, 5.905, 23.512], [1.472, 6.708, 18.312], [8.797, 8.307, 21.503], [5.3, 0.332, 21.695], [0.07, 0.17, 17.843], [5.246, 4.568, 17.976], [5.297, 5.582, 21.696], [6.7, 7.207, 18.767], [7.048, 9.718, 21.989], [1.831, 4.11, 17.877], [1.8, 7.052, 23.083], [5.298, 2.932, 19.293], [3.595, 1.76, 19.353], [6.983, 0.47, 17.619], [8.797, 0.331, 21.7], [7.131, 5.203, 16.06], [5.299, 1.803, 23.083], [9.087, 6.517, 18.576], [8.798, 1.803, 23.084], [5.298, 7.053, 23.085], [7.046, 5.906, 23.509], [0.024, 1.56, 19.59], [3.542, 0.52, 17.597], [8.62, 9.476, 17.756], [0.049, 0.655, 23.51], [1.799, 1.804, 23.082], [8.865, 4.04, 17.803], [0.048, 9.176, 19.628], [1.996, 8.327, 19.381], [7.047, 4.469, 21.984], [8.92, 1.458, 17.536], [0.049, 4.468, 21.984], [1.67, 1.463, 17.69], [7.037, 1.734, 19.36], [0.042, 5.568, 16.033], [8.588, 8.294, 19.31], [1.801, 5.582, 21.693], [0.078, 5.263, 17.967], [3.544, 8.346, 23.454], [8.797, 3.057, 21.501], [3.343, 5.493, 18.161], [0.72, 3.237, 11.963], [4.976, 4.152, 15.376], [5.241, 0.431, 15.099], [1.713, 4.899, 12.009], [7.888, 8.559, 12.927], [1.628, 0.831, 15.146], [0.16, 10.324, 15.898], [3.485, 5.953, 16.26], [2.042, 9.413, 17.729], [9.091, 3.743, 15.196], [3.685, 3.084, 12.241], [8.886, 0.221, 15.679], [7.039, 0.383, 15.656], [1.553, 7.645, 15.612]]}, "structure_after_r2SCAN": {"cell_angstrom": [10.5, 10.5, 29.0], "elements": "Si O O O O O O O O O Si Si O Si O O O O O Si O O Si Si Si O O Si O O O O O Si Si Si Si O O O Si O Si O O Si O Si O O O O O O O Si Si O O Si O Si Si O O Si O O O O O Si Hf Hf O Hf Hf O O O Hf O Hf O O O O O O O O O O O Hf Hf O O O O O O O O O O O Hf O O O Hf O Hf Hf O Hf O O Hf O Hf Hf O O Hf O O Hf O O Hf Hf O Hf O O O Hf O Hf O O Hf Li Ba Li O Ba Li O O O Ba O Li O Ba", "tags": "01001000000011111010000110011010001111010101011010101011001001100001111011121212221222222221112211222112122112121211121212221112211121211112122111111111111111", "positions_angstrom": [[1.001, 0.464, 6.484], [0.752, 9.081, 10.114], [0.733, 9.462, 5.857], [10.414, 1.648, 6.143], [2.56, 9.067, 12.046], [9.079, 9.995, 8.821], [3.467, 5.588, 7.696], [7.79, 6.24, 5.496], [2.524, 7.428, 5.871], [0.857, 7.606, 7.809], [3.625, 1.691, 6.948], [9.263, 5.832, 6.079], [8.799, 1.301, 12.519], [4.086, 9.412, 11.683], [6.21, 1.922, 12.599], [0.855, 1.9, 12.815], [6.745, 6.065, 12.034], [1.061, 4.887, 8.046], [10.49, 9.78, 12.479], [0.24, 6.236, 8.439], [2.949, 3.075, 7.434], [9.174, 3.035, 8.176], [0.988, 7.881, 6.206], [8.229, 5.143, 11.565], [3.146, 4.484, 11.44], [4.939, 6.402, 5.548], [7.831, 2.153, 6.118], [10.356, 0.897, 12.122], [0.308, 6.342, 10.012], [4.55, 7.909, 7.628], [4.867, 1.757, 10.342], [6.599, 3.22, 8.176], [0.977, 0.293, 8.09], [2.572, 4.368, 8.309], [7.671, 2.311, 11.95], [0.058, 10.344, 9.34], [0.22, 5.863, 11.575], [7.493, 9.18, 10.698], [10.41, 6.859, 5.486], [5.005, 8.14, 12.208], [3.802, 6.824, 6.663], [7.784, 2.283, 10.354], [9.294, 2.764, 6.552], [7.852, 4.794, 9.98], [5.089, 1.95, 6.28], [5.411, 6.716, 11.418], [2.93, 4.1, 9.871], [7.906, 3.385, 9.153], [4.18, 5.689, 11.709], [3.947, 0.714, 8.181], [4.253, 0.342, 12.431], [9.305, 6.053, 7.703], [10.537, 1.028, 10.484], [6.349, 5.993, 7.658], [9.886, 4.387, 11.482], [4.71, 1.811, 11.936], [7.565, 9.588, 9.152], [6.233, 4.165, 5.721], [0.892, 7.271, 12.258], [6.339, 5.727, 6.051], [6.504, 0.295, 8.926], [4.976, 0.467, 9.359], [1.014, 8.759, 11.668], [2.498, 0.951, 6.036], [7.126, 8.416, 8.133], [6.422, 2.822, 6.589], [9.533, 4.225, 5.826], [9.142, 6.437, 12.065], [5.512, 7.012, 9.87], [7.774, 3.831, 12.544], [4.399, 9.654, 10.132], [5.906, 7.376, 8.363], [2.632, 2.851, 18.578], [9.698, 2.788, 18.581], [7.952, 4.355, 19.004], [9.664, 7.156, 22.276], [6.129, 8.574, 18.592], [2.66, 8.41, 20.691], [4.405, 9.68, 19.111], [2.663, 0.436, 20.886], [4.412, 9.822, 21.175], [6.162, 8.41, 20.693], [8.119, 5.505, 17.222], [0.916, 6.006, 22.699], [4.412, 3.199, 22.646], [9.663, 5.684, 20.889], [0.913, 8.446, 22.648], [6.161, 3.16, 20.69], [7.908, 3.198, 22.645], [7.912, 8.448, 22.651], [4.414, 0.759, 22.7], [4.345, 0.997, 14.991], [4.371, 4.334, 19.076], [6.317, 1.895, 16.653], [4.413, 4.571, 21.175], [0.913, 9.821, 21.177], [6.064, 9.775, 17.013], [4.634, 7.224, 18.447], [0.913, 3.198, 22.644], [7.912, 0.759, 22.704], [2.663, 3.161, 20.69], [7.897, 9.654, 19.032], [0.929, 4.261, 19.027], [4.413, 6.008, 22.702], [2.315, 6.792, 17.528], [9.662, 8.41, 20.693], [6.164, 0.435, 20.885], [0.941, 0.254, 17.141], [6.105, 4.665, 17.166], [6.162, 5.685, 20.886], [7.576, 7.315, 17.975], [7.912, 9.821, 21.179], [2.701, 4.204, 17.052], [2.664, 7.156, 22.273], [6.194, 3.046, 18.483], [4.486, 1.888, 18.517], [7.857, 0.47, 16.994], [9.662, 0.434, 20.89], [7.992, 5.404, 15.293], [6.163, 1.906, 22.273], [9.951, 6.599, 17.764], [9.662, 1.906, 22.275], [6.162, 7.156, 22.275], [7.911, 6.009, 22.699], [0.891, 1.67, 18.851], [4.391, 0.616, 16.861], [9.53, 9.472, 16.922], [0.913, 0.759, 22.7], [2.664, 1.908, 22.273], [9.711, 4.112, 17.018], [0.912, 9.271, 18.837], [2.866, 8.408, 18.585], [7.911, 4.572, 21.175], [9.745, 1.493, 16.854], [0.914, 4.572, 21.174], [2.499, 1.562, 16.939], [7.884, 1.83, 18.66], [0.883, 5.61, 15.237], [9.455, 8.351, 18.511], [2.665, 5.686, 20.883], [0.934, 5.342, 17.153], [4.409, 8.449, 22.645], [9.662, 3.16, 20.691], [4.199, 5.592, 17.356], [0.755, 3.157, 11.358], [5.824, 4.405, 14.528], [6.225, 1.034, 14.754], [1.676, 4.891, 11.967], [7.831, 8.622, 13.074], [2.423, 1.009, 14.577], [1.047, 10.37, 15.225], [4.352, 6.157, 15.491], [2.939, 9.508, 16.957], [9.959, 3.659, 14.488], [3.794, 3.149, 12.222], [9.724, -0.183, 15.121], [7.874, 0.175, 15.01], [2.361, 7.716, 14.851]]}, "run_times": ["melt and quench of 2 cells with the learned potential PET-MAD, 64 runs (158 atoms): 1,966 to 4,964 s each on 4 vCPUs (AMD EPYC, Intel Xeon).", "r²SCAN relaxation, 126 runs (158 atoms): 101 to 1,729 s each on 16 vCPUs (AMD EPYC, Intel Xeon).", "HSE06 single point, 4 runs (158 atoms): 410 to 620 s each on 16 vCPUs (AMD EPYC)."]}